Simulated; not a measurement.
{"formula": "MgPd8Zn2", "space_group": "C2/m", "property": "orbital make-up of the electronic states", "method": {"name": "r²SCAN, with Löwdin's projections of the states", "program": "our DFT code", "known_error": "In our tests on 61 crystals, our DFT code and VASP agreed within 0.05 eV on a centre and 1 point on a share nine times in ten, but another choice of orbitals often changes a share by 10 to 60% of itself, and typically moves a centre by 0.1 eV, or by 0.3 for an early metal's d and 0.7 for a metal's p."}, "notes": ["Our DFT code projects the states on free atoms' orbitals, made orthogonal by Löwdin's method, and our own script averages over energy, so counts and shares are approximate.", "A shell's centre is the mean energy of the middle 80% of its filled states, over all its element's atoms, and its marks are the means around their 10% and 90% points. Its count includes its share of the bonds, so a formally empty shell has one too.", "In our tests against measurement (in arXiv:1505.05245 and arXiv:2007.11150), r²SCAN put the d states of Zn and Cd 1.6 to 3.2 eV too high.", "Energies are from the Fermi level, and states are counted down to −12 eV, or −17 for Zn 3d. A shell may have gaps between its marks, so its centre is a mean and needn't be a level. Weight in a distant band can pull a mark far out, and the centre too.", "Densities of states are of both spins, and are converged to about 5%, except beside narrow peaks and in dips. Those at the Fermi level are averaged over about 0.1 eV, so beside a steep edge they take in its tail.", "The rest of the states lies in shells that aren't named, such as most elements' outer s, or in no orbital, as between the atoms. Most metals' empty p shells aren't projected on, so their neighbours' counts and shares take in part of that weight."], "values": {"filled_shells": {"Pd 4d": {"electrons_per_atom": 9.5, "centre_eV": -2.55, "lower_mark_eV": -4.4, "upper_mark_eV": -0.7}, "Zn 3d": {"electrons_per_atom": 10.0, "centre_eV": -7.04, "lower_mark_eV": -7.2, "upper_mark_eV": -6.3}}, "states_at_the_fermi_level_per_eV_per_atom": 0.45, "mean_states_per_eV_per_atom_in_ranges_from_the_fermi_level": {"−1.5 to 0 eV": 1.35, "−0.3 to 0 eV": 0.74, "0 to 0.3 eV": 0.32, "0 to 1.5 eV": 0.31}, "shares_at_the_fermi_level_percent": {"Pd 4d": 80, "the rest": 20}, "states_at_the_fermi_level_per_eV_per_atom_of_its_element": {"Pd 4d": 0.5, "Zn 3d": 0.006}}, "structure": {"cell": {"a": 13.701, "b": 4.001, "c": 6.198, "beta": 107.52}, "sites": [["Mg", "2a", 0, 0, 0], ["Pd", "4i", 0.1, 0, 0.4653], ["Pd", "4i", 0.1803, 0, 0.9211], ["Pd", "4i", 0.3547, 0, 0.7974], ["Pd", "4i", 0.4558, 0, 0.2718], ["Zn", "4i", 0.2758, 0, 0.3515]], "relaxed_in": "r²SCAN", "starting_structure": "a calculated one from the Alexandria database"}, "ground_state": {"method": "r²SCAN", "program": "our DFT code", "energy_above_hull_meV_per_atom": 18, "magnetic_order": "none"}, "notes_on_the_results": {"notes": ["Within 1.5 eV of the Fermi level the density of states, per eV and atom and averaged over about 0.1 eV, is highest (1.96) at −1.35 eV. Within 1.5 eV of the Fermi level it is lowest (0.28) at +0.75 eV."]}, "run_times": {"this_property": ["Our DFT code, r²SCAN single point with density of states (11 atoms, 486 k-points, 3,179-point k-mesh for the density of states): 58 s on 16 vCPUs (AMD EPYC)."]}}